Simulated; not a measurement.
{"formula": "C10H10N2O2", "space_group": "P2_1/c", "property": "Bader charges", "method": {"name": "r²SCAN+rVV10, with Bader's analysis of the density", "program": "our DFT code", "known_error": "In our tests on over 100 crystals, our DFT code's and VASP's mean charges of an element differed by 0.01 e in the median, and by about 0.3 e at most, in perchlorates, where our DFT code's match a calculation with all the electrons."}, "notes": ["Sites are numbered by element in the order of the structure's list, and are given only where an element's atoms differ by 0.05 e or more.", "A Bader charge is not an oxidation state: in a salt it's usually smaller, and in an alloy it also counts how the atoms share the space.", "Our own script averages the atoms' charges, and gives any maximum of the density on a bond between two like atoms of a non-metal or metalloid to those atoms."], "caution": "The crystal's structure or ground state is in some doubt; see the notes after the results.", "values": {"mean_charges_e": {"C": 0.31, "H": 0.2, "O": -1.24, "N": -1.3}, "charges_of_unlike_sites_e": {"C1": 0.55, "C2": 0.57, "C3": 0.53, "C4": -0.05, "C5": -0.04, "H1": 0.13, "H2": 0.63, "H3": 0.1, "H4": 0.06, "H5": 0.06}, "mean_basin_volumes_Å3": {"C": 10.5, "H": 5.5, "O": 16.4, "N": 14.2}}, "structure": {"cell": {"a": 8.679, "b": 7.658, "c": 6.788, "beta": 89.71}, "sites": [["C", "4e", 0.0578, 0.1584, 0.0367], ["C", "4e", 0.1302, 0.008, 0.1032], ["C", "4e", 0.351, 0.5246, 0.0757], ["C", "4e", 0.4134, 0.6433, 0.9407], ["C", "4e", 0.4389, 0.1185, 0.6344], ["H", "4e", 0.1039, 0.2126, 0.5674], ["H", "4e", 0.1618, 0.6586, 0.1172], ["H", "4e", 0.2367, 0.0139, 0.1861], ["H", "4e", 0.3463, 0.7553, 0.894], ["H", "4e", 0.3922, 0.209, 0.7423], ["O", "4e", 0.2068, 0.5422, 0.1521], ["N", "4e", 0.0723, 0.6496, 0.5664]], "relaxed_in": "r²SCAN+rVV10", "starting_structure": "a measured one from the Crystallography Open Database"}, "ground_state": {"method": "r²SCAN+rVV10", "program": "our DFT code", "energy_above_hull_meV_per_atom": 230, "magnetic_order": "none"}, "notes_on_the_results": {"notes": ["The basins leave out 2% of the cell, where the density is under 0.001 electrons per bohr³.", "The remaining notes are on the crystal's structure and ground state.", "Its volume ends 5% smaller than in the measured structure from which it began. The calculation leaves out thermal and zero-point expansion.", "Another structure of this formula, in space group P2_12_12_1, made of separate C₅H₅ON molecules, lies 56 meV per atom below the crystal.", "In our tests on crystals of molecules, so narrow a gap in r²SCAN+rVV10 was typically 25 to 40% narrower than HSE06's, which may itself be too narrow."]}, "run_times": {"this_property": ["Our DFT code, r²SCAN+rVV10 single point with Bader charges (48 atoms, 96 k-points): 22 s on 16 vCPUs (AMD EPYC)."]}}